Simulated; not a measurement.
{"formula": "Ba4Cd3Tl", "space_group": "I4/mmm", "property": "relaxed structure and formation energy", "method": {"name": "r²SCAN", "program": "our DFT code", "known_error": "On alloys and other crystals with few anions or none in our tests, it missed measured formation enthalpies by 0.05 eV per atom and volumes by 1.5% on average. Its competing phases and elements may have used any of our builds. Put on one zero, their energies agreed within 0.13 meV per atom in nine of ten, but about one magnetic run in fifty ended in another state."}, "notes": ["A learned potential took the relaxation's first steps, and DFT finished it. No distortion of lower symmetry was looked for, except any that an order of spins or orbitals brings, so the crystal may be unstable against one.", "The values with spin–orbit coupling rest on a further run, with no atom moved. All the others leave it out. In our tests on six compounds, our DFT code and VASP differed by 0.01 eV per atom on average in the coupling's effect on the formation energy.", "The hull is built from a list of measured and predicted phases of these elements, in the same method. Most of those were relaxed by a learned potential and then loosely by DFT, which in a few left the potential's cell as it was.", "Without spin–orbit coupling, which lowers free atoms of Tl, Pb, Bi and Po, the cohesive energy is too high.", "The states at the Fermi level are averaged over about 0.1 eV.", "A label such as Cd1 counts that element's sites, in the structure's order.", "The formation energy is relative to bcc Ba, hcp Cd and hcp Tl.", "Our list of phases has no other structure of this formula, so none was compared."], "values": {"formation_energy_eV_per_atom": -0.394, "energy_above_hull_meV_per_atom": 0, "cohesive_energy_eV_per_atom": 2.07, "band_gap_eV": 0.0, "states_at_fermi_level_per_eV_per_atom": 0.74, "unenhanced_sommerfeld_coefficient_mJ_per_K2_per_mol_of_atoms": 1.74, "density_g_per_cm3": 5.94, "volume_Å3_per_atom": 38.15, "magnetic_order": "none", "formation_energy_with_spin_orbit_eV_per_atom": -0.409, "band_gap_with_spin_orbit_eV": 0.0, "states_at_fermi_level_with_spin_orbit_per_eV_per_atom": 0.74, "dimensions_of_bonding": 3, "is_polar": false, "nearest_neighbours_Å": {"Ba–Cd": 3.67, "Ba–Tl": 3.67}, "neighbours": {"Ba": "6 Cd (4 at 3.67 and 2 at 3.68 Å), 2 Tl at 3.67 Å and 6 Ba (1 at 4.23, 4 at 4.24 and 1 at 4.25 Å)", "Cd1": "8 Ba at 3.67 Å [cube]", "Cd2": "8 Ba (4 at 3.67 and 4 at 3.68 Å) [cube]", "Tl": "8 Ba at 3.67 Å [cube]"}, "lowest_mixture_of_other_formulas": [{"formula": "Ba6Cd5Tl", "space_group": "Immm", "share_of_atoms": 0.5, "formation_energy_eV_per_atom": -0.377, "structure_is_from": "Alexandria"}, {"formula": "Ba3Cd2Tl", "space_group": "P-3m1", "share_of_atoms": 0.5, "formation_energy_eV_per_atom": -0.411, "structure_is_by_analogy": true}], "energy_above_that_mixture_meV_per_atom": 0}, "structure": {"cell": {"a": 5.999, "c": 16.962}, "sites": [["Ba", "8g", 0, 0.5, 0.1248], ["Cd", "2a", 0, 0, 0], ["Cd", "4e", 0, 0, 0.2503], ["Tl", "2b", 0, 0, 0.5]], "relaxed_in": "r²SCAN", "before_relaxation": {"source": "a calculated one from the Alexandria database", "space_group": "I4/mmm", "cell": {"a": 6.045, "c": 17.04}, "sites": [["Ba", "8g", 0, 0.5, 0.1251], ["Cd", "2a", 0, 0, 0], ["Cd", "4e", 0, 0, 0.2512], ["Tl", "2b", 0, 0, 0.5]]}}, "notes_on_the_results": {"notes": ["The relaxed crystal is itself among the listed phases, one from Alexandria.", "No lower state came from starting with parallel spins. The first, coarse run had moments, which died in the relaxation."]}, "run_times": {"relaxation_and_ground_state": ["The learned potential PET-MAD, first guess at the structure, which DFT may not use (8 atoms): 12 s on 4 vCPUs (Intel Xeon).", "Our DFT code, r²SCAN single point, 4 runs (8 atoms): from 9 s (100 k-points, light settings) to 22 s (32 k-points, spin-polarised) on 4 vCPUs (Intel Xeon), summing to 67 s.", "Our DFT code, r²SCAN relaxation, 3 runs (8 atoms, 4 steps): from 12 s (288 k-points) to 25 s (147 k-points, spin-polarised) on 16 vCPUs (Intel Xeon), summing to 55 s.", "Our DFT code, r²SCAN single point with band energies (8 atoms, 147 k-points, bands at 87 k-points): 11 s on 16 vCPUs (Intel Xeon).", "Our DFT code, r²SCAN single point with density of states (8 atoms, 75 k-points, 600-point k-mesh for the density of states): 18 s on 4 vCPUs (Intel Xeon).", "Our DFT code, r²SCAN+SOC single point with density of states (8 atoms, 75 k-points, 600-point k-mesh for the density of states): 38 s on 16 vCPUs (Intel Xeon).", "Together these used 34 vCPU-minutes."]}}